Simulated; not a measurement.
{"formula": "MgRuO4", "space_group": "P2_1/c", "property": "relaxed structure and formation energy", "method": {"name": "r²SCAN", "program": "dft", "known_error": "On oxides and halides in our tests, it missed measured formation enthalpies by 0.07 eV per atom and volumes by 1% on average. Its competing phases and elements may have used any of our builds. Put on one zero, their energies agreed within 0.13 meV per atom in nine of ten, but about one magnetic run in fifty ended in another state."}, "notes": ["A learned potential took the relaxation's first steps, and DFT finished it. No distortion of lower symmetry was looked for, except any that an order of spins or orbitals brings, so the crystal may be unstable against one.", "The hull is built from a list of measured and predicted phases of these elements, in the same method. Most of those were relaxed by a learned potential and then loosely by DFT, which in a few left the potential's cell as it was.", "In our tests the cohesive energies of 22 transition metals missed by 0.4 eV per atom on average, and a compound carries its elements' errors in proportion.", "A label such as O1 counts that element's sites, in the structure's order.", "The formation energy is relative to hcp Mg, hcp Ru and O₂ molecules.", "Our list of phases has no other structure of this formula, so none was compared.", "Without a U, r²SCAN can turn an insulating oxide or halide with moments into a metal.", "The calculation leaves out spin–orbit coupling, which is strong on Ru, and can change or remove the moments, and with them the order and any gap.", "r²SCAN can give a metal moments that are too large, or that the real one lacks, and can choose the wrong order."], "caution": "Some of these results are doubtful; see the notes after them.", "values": {"formation_energy_eV_per_atom": -1.578, "energy_above_hull_meV_per_atom": 67, "cohesive_energy_eV_per_atom": 4.81, "band_gap_eV": 0.0, "states_at_fermi_level_per_eV_per_atom": 0.12, "unenhanced_sommerfeld_coefficient_mJ_per_K2_per_mol_of_atoms": 0.29, "density_g_per_cm3": 4.9, "volume_Å3_per_atom": 10.69, "magnetic_order": "antiferromagnetic", "kind_of_order_is_decided_in_this_method": true, "net_moment_μB_per_formula_unit": 0.0, "dimensions_of_bonding": 3, "is_polar": false, "nearest_neighbours_Å": {"Ru–O": 1.83, "Mg–O": 2.04}, "neighbours": {"Mg": "6 O (2 at 2.04, 2 at 2.07 and 2 at 2.08 Å) [MgO₆ octahedron, angles 76 to 104°]", "Ru": "6 O (2 at 1.83, 2 at 1.93 and 2 at 1.96 Å) [RuO₆ octahedron, angles 85 to 95°]", "O1": "1 Ru at 1.83 Å and 2 Mg at 2.04 and 2.07 Å", "O2": "2 Ru at 1.93 and 1.96 Å and 1 Mg at 2.08 Å"}, "shortest_distances_of_other_pairs_Å": {"Mg–Ru": 3.03, "Mg–Mg": 3.58, "Ru–Ru": 3.58}, "lowest_mixture_of_other_formulas": [{"formula": "MgRu2O6", "space_group": "P4_2/mnm", "share_of_atoms": 0.75, "formation_energy_eV_per_atom": -1.529, "structure_is_from": "OQMD"}, {"formula": "MgO", "space_group": "Fm-3m", "share_of_atoms": 0.167, "formation_energy_eV_per_atom": -2.973, "structure_is_from": "the Materials Project"}, {"formula": "O2", "space_group": "C2/m", "share_of_atoms": 0.083, "formation_energy_eV_per_atom": -0.028, "structure_is_from": "the Materials Project"}], "energy_above_that_mixture_meV_per_atom": 67}, "structure": {"cell": {"a": 5.537, "b": 4.589, "c": 5.499, "beta": 113.35}, "sites": [["Mg", "2a", 0, 0, 0], ["Ru", "2d", 0.5, 0, 0.5], ["O", "4e", 0.1834, 0.1909, 0.369], ["O", "4e", 0.3542, 0.7242, 0.6712]], "relaxed_in": "r²SCAN", "before_relaxation": {"source": "a calculated one from the Alexandria database", "space_group": "P2_1/c", "cell": {"a": 5.625, "b": 4.675, "c": 5.532, "beta": 113.37}, "sites": [["Mg", "2a", 0, 0, 0], ["Ru", "2d", 0.5, 0, 0.5], ["O", "4e", 0.1809, 0.1879, 0.3725], ["O", "4e", 0.3568, 0.7163, 0.6676]]}}, "notes_on_the_results": {"notes": ["The states at the Fermi level are averaged over about 0.1 eV. Its bands overlap so little that this average may be what gives it most of them, so they and the Sommerfeld coefficient are only rough.", "Through its 6 O, Mg shares edges with 2 Ru, and corners with 4 Mg (Mg–O–Mg 121°) and 4 Ru. Through its 6 O, Ru shares edges with 2 Mg, and corners with 4 Mg and 4 Ru (Ru–O–Ru 134°).", "It has no gap, as the valence and conduction bands overlap, by at least 0.15 eV."]}, "run_times": {"relaxation_and_ground_state": ["The learned potential PET-MAD, first guess at the structure, which DFT may not use (12 atoms): 11 s on 4 vCPUs (AMD EPYC).", "r²SCAN single point, 2 runs (12 atoms): 10 s (216 k-points, light settings) and 14 s (72 k-points, spin-polarised) on 4 vCPUs (AMD EPYC).", "r²SCAN single point, 14 runs (spin-polarised): from 6 s (12 atoms, 216 k-points, light settings) to 36 s (24 atoms, 360 k-points) on 16 vCPUs (AMD EPYC), summing to 3.2 min.", "r²SCAN relaxation, 2 runs (spin-polarised, 7 steps): 16 s (12 atoms, 288 k-points) and 29 s (24 atoms, 144 k-points) on 16 vCPUs (AMD EPYC).", "r²SCAN single point with band energies, 3 runs (24 atoms, 360 k-points, spin-polarised): from 24 s (bands at 20 k-points) to 61 s (bands at 15 k-points) on 16 vCPUs, summing to 2.3 min.", "Together these used 1.7 vCPU-hours."]}}